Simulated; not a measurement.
{"formula": "La5IrIn2", "space_group": "Pbam", "property": "optical response and colour of a metal", "method": {"name": "r²SCAN", "program": "dft", "known_error": "In our tests on 21 metals, its reflectance near 633 nm missed the measured one by 4 percentage points in the median, but by 19 to 28 in copper, TiN and AuAl₂, and in an earlier test by 38 in VN."}, "notes": ["The spectrum is that of independent particles, without local fields or spin–orbit coupling. The free electrons' damping isn't calculated, but taken as 0.1 eV. The transitions between bands are smeared by 0.1 eV, and their lifetimes, which would smooth peaks and dips, are left out.", "A reflectance is a flat surface's at normal incidence, and the colour is that of its mirror reflection in daylight. They and ε are means over polarisations. The film is free-standing and has that mean ε, and the sunlight is AM1.5G. The sphere is far smaller than the wavelength, and a value for a range is a mean over photon energy. The dip is the lowest clear local minimum from 390 to 750 nm, and its place is only rough.", "r²SCAN misplaces the f levels of La, so the transitions from or to them are unreliable.", "The lowest plasmon is taken as the first energy at which ε₁ rises through zero with an ε₂ under 2, or under 5 if that zero is sharp. The strongest peak of energy loss can lie far higher. Over 8 eV ε₁ often grazes zero, so the plasmon can be many eV wide, and another zero could have counted. Its energy hasn't been tested against measurement."], "structure": {"cell": {"a": 8.291, "b": 12.696, "c": 4.922}, "sites": [["La", "2a", 0, 0, 0], ["La", "4g", 0.1343, 0.3016, 0], ["La", "4h", 0.1843, 0.5703, 0.5], ["Ir", "2c", 0, 0.5, 0], ["In", "4h", 0.0766, 0.8319, 0.5]], "relaxed_in": "r²SCAN", "starting_structure": "a calculated one from the Alexandria database"}, "values": {"unscreened_plasma_energy_of_free_electrons_eV": 2.04, "least_unscreened_plasma_energy_over_polarisations_eV": 1.98, "polarisation_of_plasmon_and_onset": "none, as they are those of the mean ε", "lowest_plasmon_eV": 11.65, "interband_onset_eV": null, "reflectance_percent": {"450 nm": 44, "550 nm": 54, "633 nm": 55, "650 nm": 55}, "permittivity_at_633_nm": {"ε1": -2.9, "ε2": 18}, "dip_in_reflectance": {"wavelength_nm": 400, "reflectance_percent": 39}, "interband_ε2": {"0.5 eV": 75, "0.75 eV": 48, "1 eV": 32, "1.25 eV": 27, "1.5 eV": 21, "2 eV": 17, "3 eV": 8.7, "5 eV": 6.7}, "plasmonic_quality_−ε1/ε2_at_633_nm": 0.17, "colour_CIELAB": {"L*": 78, "a*": -2, "b*": 10, "C*": 10}, "sunlight_absorbed_by_an_opaque_piece_percent": 44, "daylight_through_a_10_nm_film_percent": 31, "width_of_hyperbolic_range_eV": 0.0, "absorption_of_a_small_sphere_in_water_um2_per_um3": {"400 to 700 nm": 22, "700 to 1350 nm": 6.1}, "mean_interband_ε2_from_800_to_2500_nm": 38}, "ground_state": {"method": "r²SCAN", "program": "dft", "energy_above_hull_meV_per_atom": 2, "magnetic_order": "none"}, "notes_on_the_results": {"notes": ["The free electrons' plasma energy is 2.04 eV (2.0 along a, 2.0 along b and 2.1 along c). The mean ε₁ first rises through zero at 0.29 eV, but with an ε₂ of 115 that is too damped to count as a plasmon. The lowest zero that is sharp, or has little loss, is the plasmon at 11.65 eV.", "The mean ε₂ of the transitions between bands is already over 1 at 0.3 eV, the lowest energy that is looked at, so no onset is given. A clear window, in which it stays under 1 just above the plasmon, is looked for only where the plasmon lies under 5 eV.", "At 633 nm, depending on the polarisation, it reflects 57% along a, 58% along b and 50% along c, a contrast of 7 points by the unrounded values.", "The absorption of a small sphere of it in water has no strong, clear peak between 0.5 and 5 eV, but rises to 69 μm² per μm³ by 5 eV. The sphere's plasmon needs ε₁ near −3.5 and a small ε₂.", "From 2.61 eV to 3.74 eV, ε₁ is negative for one polarisation and positive for another, and that is the widest of several such stretches. But to count as hyperbolic it has to be larger in size than ε₂ in both, and no such range is 0.05 eV wide. Within that stretch it comes nearest at 2.98 eV, where ε is −1.7 + 9.7i along a, −0.09 + 9.3i along b and 1.3 + 7.3i along c."]}, "run_times": {"this_property": ["r²SCAN single point with independent-particle optics (16 atoms, 126 k-points, 63-point k-mesh for the optics, 368 bands, k·p interpolation between the k-points): 1.7 min on 16 vCPUs (AMD EPYC)."]}}